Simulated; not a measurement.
{"formula": "Fr2KHoCl6", "space_group": "Fm-3m", "property": "band gap", "method": {"name": "HSE06, without phonons or spin–orbit coupling, but for the values that name the coupling", "program": "our DFT code", "known_error": "In our tests on 19 halides to which it gave over 6 eV, HSE06 was 2 eV narrower than the measured gap on average."}, "notes": ["Real 4f levels can lie within the gap, and absorb light below it.", "The remaining notes are on the crystal's structure and ground state.", "Nearly all the compounds of Fr from which the hull is built are copies of like elements' compounds, so a missing competing phase is likelier than usual.", "Ho is calculated as trivalent, with its 4f electrons held in the core, so their moment and levels are left out. Its PAW file is pslibrary's, regenerated with an added f projector that was set by agreement with VASP.", "The ground state's values with spin–orbit coupling are our DFT code's without it, plus the changes that VASP finds in r²SCAN, since our DFT code can't add it with our PAW files that hold 4f electrons in the core."], "values": {"band_gap_eV": 6.41, "gap_type": "direct", "valence_top_at": "Γ", "conduction_bottom_at": "Γ", "least_direct_gap_eV": 6.41, "band_gap_with_spin_orbit_eV": 6.38, "least_direct_gap_with_spin_orbit_eV": 6.38}, "structure": {"cell": {"a": 11.077}, "sites": [["Fr", "8c", 0.25, 0.25, 0.25], ["K", "4a", 0, 0, 0], ["Ho", "4b", 0.5, 0.5, 0.5], ["Cl", "24e", 0.2652, 0, 0]], "relaxed_in": "r²SCAN+rVV10", "starting_structure": "a guess, made by putting other elements into another crystal's structure, with its cell estimated from like compounds, by learned potentials and a fit to DFT's volumes"}, "ground_state": {"method": "r²SCAN+rVV10", "program": "our DFT code", "energy_above_hull_meV_per_atom": 0, "band_gap_eV": 5.71, "band_gap_with_spin_orbit_eV": 5.67, "magnetic_order_without_4f_moments": "none"}, "notes_on_the_results": {"notes": ["The gap with spin–orbit coupling is HSE06's, less the 0.03 eV that the coupling takes from the gap in VASP's r²SCAN on this structure. That is only an estimate. The least direct gap with it is estimated in the same way. The coupling can't be added in our DFT code, since our PAW files with 4f electrons in the core are only scalar-relativistic."]}, "run_times": {"this_property": ["Our DFT code, HSE06 single point with band energies (10 atoms, 16 k-points, bands at 2 k-points): 36 s on 16 vCPUs (AMD EPYC)."]}}